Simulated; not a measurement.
{"formula": "Pt2In3", "space_group": "P-3m1", "property": "relaxed structure and formation energy", "method": {"name": "r²SCAN", "program": "our DFT code", "known_error": "On alloys and other crystals with few anions or none in our tests, it missed measured formation enthalpies by 0.05 eV per atom and volumes by 1.5% on average."}, "notes": ["A learned potential took the relaxation's first steps, and DFT finished it. No distortion of lower symmetry was looked for, except any that an order of spins or orbitals brings, so the crystal may be unstable against one.", "The values with spin–orbit coupling rest on a further run, with no atom moved. All the others leave it out. In our tests on six compounds, our DFT code and VASP differed by 0.01 eV per atom on average in the coupling's effect on the formation energy.", "The hull is built from a list of measured and predicted phases of these elements, in the same method. Most of those were relaxed by a learned potential and then loosely by DFT, which in a few left the potential's cell as it was.", "In our tests the cohesive energies of 22 transition metals missed by 0.4 eV per atom on average, and a compound carries its elements' errors in proportion.", "The states at the Fermi level are averaged over about 0.1 eV.", "A label such as In1 counts that element's sites, in the structure's order.", "The formation energy is relative to fcc Pt and tetragonal In.", "Our list of phases has no other structure of this formula, so none was compared."], "values": {"formation_energy_eV_per_atom": -0.601, "energy_above_hull_meV_per_atom": 14, "cohesive_energy_eV_per_atom": 4.31, "band_gap_eV": 0.0, "states_at_fermi_level_per_eV_per_atom": 0.2, "unenhanced_sommerfeld_coefficient_mJ_per_K2_per_mol_of_atoms": 0.48, "density_g_per_cm3": 12.13, "volume_Å3_per_atom": 20.11, "magnetic_order": "none", "formation_energy_with_spin_orbit_eV_per_atom": -0.572, "band_gap_with_spin_orbit_eV": 0.0, "states_at_fermi_level_with_spin_orbit_per_eV_per_atom": 0.2, "dimensions_of_bonding": 3, "is_polar": false, "nearest_neighbours_Å": {"Pt–In": 2.72}, "neighbours": {"Pt": "8 In at 2.72 to 2.85 Å and 3 Pt at 3.20 Å", "In1": "6 Pt at 2.79 Å and 6 In at 3.28 Å", "In2": "5 Pt (1 at 2.72, 3 at 2.84 and 1 at 2.85 Å) and 6 In (3 at 3.12 and 3 at 3.28 Å)"}, "lowest_mixture_of_other_formulas": [{"formula": "PtIn2", "space_group": "Fm-3m", "share_of_atoms": 0.6, "formation_energy_eV_per_atom": -0.608, "structure_is_from": "the Materials Project"}, {"formula": "PtIn", "space_group": "P6_3/mmc", "share_of_atoms": 0.4, "formation_energy_eV_per_atom": -0.626, "structure_is_from": "OQMD"}], "energy_above_that_mixture_meV_per_atom": 14}, "structure": {"cell": {"a": 4.566, "c": 5.569}, "sites": [["Pt", "2d", "1/3", "2/3", 0.1623], ["In", "1a", 0, 0, 0], ["In", "2d", "1/3", "2/3", 0.6504]], "relaxed_in": "r²SCAN", "before_relaxation": {"source": "a calculated one from the Materials Project", "space_group": "P-3m1", "cell": {"a": 4.572, "c": 5.576}, "sites": [["Pt", "2d", "1/3", "2/3", 0.1628], ["In", "1a", 0, 0, 0], ["In", "2d", "1/3", "2/3", 0.6503]]}}, "notes_on_the_results": {"notes": ["The relaxed crystal is itself among the listed phases, one from the Materials Project, and the Materials Project or the COD lists a sample in its space group.", "No lower state came from starting with parallel spins."]}, "run_times": {"relaxation_and_ground_state": ["Our DFT code, r²SCAN single point, 5 runs (5 atoms): from 3 s (448 k-points, light settings) to 16 s (448 k-points, spin-polarised, light settings) on 4 vCPUs (AMD EPYC), summing to 46 s.", "Our DFT code, r²SCAN relaxation (5 atoms, 448 k-points, 5 steps): 18 s on 4 vCPUs (AMD EPYC).", "Our DFT code, r²SCAN single point with band energies (5 atoms, 525 k-points, bands at 231 k-points): 12 s on 4 vCPUs (AMD EPYC).", "Our DFT code, r²SCAN single point with density of states (5 atoms, 243 k-points, 1,944-point k-mesh for the density of states): 8 s on 4 vCPUs (AMD EPYC).", "Our DFT code, r²SCAN+SOC single point with density of states (5 atoms, 243 k-points, 1,944-point k-mesh for the density of states): 25 s on 16 vCPUs (AMD EPYC).", "Together these used 12 vCPU-minutes."]}}